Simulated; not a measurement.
{"formula": "Cu5Si", "space_group": "Cmmm", "property": "phonon spectrum", "method": {"name": "harmonic phonons by finite displacements in r²SCAN", "program": "The DFT code for the forces and phonopy 4.13 for the interpolation, with our own scripts for the force constants and sums", "known_error": "In our tests on crystals that r²SCAN makes metals without moments, the entropy at 298 K was typically 2% from the measured one and at worst 13% too low (13 crystals), the highest optical frequency at Γ, without any longitudinal shift, typically 4% and at worst 14% (14), and the zone's boundary wasn't tested."}, "notes": ["The force constants are from frozen waves at 21 distinct wavevectors, on a superlattice that is at least 14 Å across.", "The electrons are smeared by 0.15 eV, which weakens any anomaly that comes from the Fermi surface.", "The sums over the modes are given whether or not the crystal survives to each temperature, and leave out anharmonicity, thermal expansion and the electrons' part.", "The k-points can move a metal's low modes far: in our tests a denser mesh raised one by half in one metal, and made a large imaginary one real in another.", "An instability that the Fermi surface causes between the calculated wavevectors could be missed, as could a weak one to a uniform strain.", "The Debye temperature is that of a Debye spectrum with the same mean frequency, and can lie far from the usual one, which rests on the sound waves.", "The dispersion's lines are in the reciprocal axes of the conventional cell, and run from Γ up to the wave that doubles the primitive cell. A point with * is interpolated, which is least sure for the lowest branches, and can make a real mode imaginary.", "Wavevectors q are in the reciprocal axes of the conventional cell. After ≡ comes the shortest equivalent one."], "caution": "The crystal's structure or ground state is in some doubt; see the notes after the results.", "values": {"has_imaginary_modes": false, "highest_frequency_cm-1": 307, "optical_frequencies_at_gamma_cm-1": [142, 154, 155, 157, 163, 164, 190, 199, 211, 212, 220, 229, 271, 276, 282], "frequencies_at_zone_boundary_cm-1": {"q = (1, 0, 1/2) ≡ (0, 1, 1/2)": [80, 94, 103, 124, 131, 136, 150, 153, 157, 179, 200, 208, 222, 222, 234, 258, 265, 278], "q = (1/2, 1/2, 1/2)": [94, 103, 106, 109, 133, 137, 145, 151, 151, 160, 182, 192, 222, 234, 259, 276, 292, 307], "q = (1, 0, 0) ≡ (0, 1, 0)": [95, 95, 100, 102, 138, 143, 154, 159, 162, 164, 186, 210, 222, 227, 227, 263, 282, 283], "q = (1/2, 1/2, 0)": [100, 114, 115, 115, 132, 135, 145, 159, 166, 185, 193, 207, 218, 222, 236, 236, 271, 298], "q = (0, 0, 1/2)": [111, 113, 121, 121, 127, 139, 158, 160, 177, 180, 197, 202, 205, 230, 241, 254, 276, 278]}, "dispersion_cm-1": {"(ζ, 0, 0)": {"ζ = 0": [0, 0, 0, 142, 154, 155, 157, 163, 164, 190, 199, 211, 212, 220, 229, 271, 277, 282], "ζ = 1/4*": [67, 75, 108, 129, 140, 149, 156, 157, 157, 181, 183, 196, 210, 230, 237, 260, 280, 287], "ζ = 1/2": [88, 102, 115, 128, 133, 142, 147, 147, 172, 188, 190, 206, 216, 224, 234, 237, 272, 297], "ζ = 3/4*": [71, 75, 108, 112, 139, 149, 150, 165, 173, 192, 197, 211, 217, 222, 232, 252, 276, 285], "ζ = 1": [95, 95, 100, 102, 138, 143, 154, 159, 162, 164, 186, 210, 222, 227, 227, 263, 282, 283]}, "(0, ζ, 0)": {"ζ = 0": [0, 0, 0, 142, 154, 155, 157, 163, 164, 190, 199, 211, 212, 220, 229, 271, 277, 282], "ζ = 1/4*": [26, 27, 38, 140, 146, 156, 157, 164, 165, 194, 199, 205, 214, 223, 228, 270, 277, 283], "ζ = 1/2": [52, 53, 74, 131, 133, 157, 157, 164, 166, 190, 196, 202, 220, 225, 228, 267, 280, 284], "ζ = 3/4*": [76, 77, 109, 117, 117, 155, 158, 162, 165, 169, 190, 208, 223, 225, 228, 264, 282, 283], "ζ = 1": [95, 95, 100, 102, 138, 143, 154, 159, 162, 164, 186, 210, 222, 227, 227, 263, 282, 283]}, "(0, 0, ζ)": {"ζ = 0": [0, 0, 0, 142, 154, 155, 157, 163, 164, 190, 199, 211, 212, 220, 229, 271, 277, 282], "ζ = 1/8*": [34, 38, 58, 142, 143, 149, 158, 160, 175, 187, 198, 208, 217, 226, 228, 271, 273, 282], "ζ = 1/4": [67, 73, 109, 129, 139, 141, 152, 162, 179, 179, 197, 210, 219, 229, 233, 266, 273, 280], "ζ = 3/8*": [95, 103, 116, 132, 133, 143, 147, 167, 171, 177, 196, 209, 210, 231, 238, 258, 276, 278], "ζ = 1/2": [111, 113, 121, 121, 127, 139, 158, 160, 177, 180, 197, 202, 205, 230, 241, 254, 276, 278]}}, "density_of_states": {"bin_width_cm-1": 20, "percent_of_modes": [0, 0, 1, 2, 6, 9, 11, 13, 10, 10, 9, 8, 4, 10, 5, 1]}, "mean_frequency_cm-1": 179, "mean_frequency_by_element_cm-1": {"Cu": 165, "Si": 249}, "debye_temperature_of_the_mean_frequency_K": 344, "widest_gap_cm-1": 0, "zero_point_energy_meV_per_atom": 33.3, "vibrational_free_energy_meV_per_atom": {"50 K": 33, "100 K": 30, "200 K": 14, "298 K": -14, "600 K": -140, "1000 K": -367}, "vibrational_entropy_J_per_K_mol_atoms": {"50 K": 2.2, "100 K": 9.2, "200 K": 22.1, "298 K": 31.1, "600 K": 47.9, "1000 K": 60.5}, "isochoric_heat_capacity_J_per_K_mol_atoms": {"50 K": 5.7, "100 K": 14.9, "200 K": 21.5, "298 K": 23.3, "600 K": 24.5, "1000 K": 24.8}, "isochoric_specific_heat_at_298_K_J_per_g_K": 0.404, "mean_on_site_force_constant_N_per_m": {"Cu": 113, "Si": 107}, "rms_displacement_along_one_axis_at_298_K_Å": {"Cu": 0.083, "Si": 0.083}, "rms_displacement_along_one_axis_at_0_K_Å": {"Cu": 0.043, "Si": 0.051}, "rms_displacement_by_axis_at_298_K_Å": {"Cu": {"a": 0.083, "b": 0.085, "c": 0.082}, "Si": {"a": 0.079, "b": 0.086, "c": 0.082}}}, "structure": {"cell": {"a": 3.627, "b": 10.497, "c": 3.64}, "sites": [["Cu", "2a", 0, 0, 0], ["Cu", "4i", 0, 0.3337, 0], ["Cu", "4j", 0, 0.1629, 0.5], ["Si", "2c", 0.5, 0, 0.5]], "relaxed_in": "r²SCAN", "starting_structure": "a calculated one from the Alexandria database"}, "ground_state": {"method": "r²SCAN", "program": "dft", "energy_above_hull_meV_per_atom": 28, "magnetic_order": "none"}, "notes_on_the_results": {"notes": ["The zone's boundary is listed only where a wave doubles the cell. The softest mode there has 100% of its kinetic energy on Cu. Cu moves furthest.", "The spectrum has no gap wider than 6 cm⁻¹.", "The remaining notes are on the crystal's structure and ground state.", "Another structure of this formula, one from Alexandria in space group P-62m, lies 13 meV per atom below the crystal."]}, "run_times": {"this_property": ["r²SCAN single point (6 atoms, 1,536 k-points): 23 s on 4 vCPUs (Intel Xeon).", "r²SCAN single point, 105 runs: from 14 s (6 atoms, 1,536 k-points) to 3.7 min (24 atoms, 384 k-points) on 16 vCPUs, summing to 3.5 h.", "phonopy, phonon spectrum and thermal properties from given force constants (6 atoms): 4 s on 4 vCPUs (Intel Xeon).", "phonopy, phonon density of states from given force constants (6 atoms): 3 s on 4 vCPUs (Intel Xeon).", "phonopy, phonon dispersion from given force constants (6 atoms): 1 s on 4 vCPUs (Intel Xeon).", "Together these used 56 vCPU-hours."]}}